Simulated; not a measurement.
{"formula": "PbEu2I6", "space_group": "R-3m", "property": "electric field gradients and quadrupole couplings", "method": {"name": "r²SCAN+rVV10", "program": "dft", "known_error": "In our tests on 74 crystals, none a known magnet or with a U, 83 quadrupole couplings lay typically 10% from the measured ones, but small ones can be far off, and in four salts with nearly degenerate d orbitals Fe's Mössbauer splittings were mostly 1.6 to 3 times too large."}, "notes": ["The gradients are for atoms at rest. Vzz is the tensor's principal value of largest size. A coupling is the size of eQVzz/h, for the isotope's tabulated quadrupole moment Q (Stone, IAEA, INDC(NDS)-0833, 2021). A site's number counts its element's sites in the structure's order.", "Spin–orbit coupling is left out, which can move the gradients at and beside Pb, Eu and I. In our tests it moved some heavy elements' by next to nothing, and Bi's in Bi₂Se₃ by over half.", "We haven't compared a gradient at Eu with measurement, so the known error doesn't cover it.", "We haven't compared a gradient at Pb with measurement, so the known error doesn't cover it.", "The gradients are those of the magnetic state, whose order, uneven filling of the orbitals or slight distortion can give a site a gradient or an asymmetry that the structure's symmetry forbids. Where it makes a site's atoms differ, the largest is given. An NQR line leaves out the hyperfine field of that order, which would split it.", "The remaining notes are on the crystal's structure and ground state.", "r²SCAN can make the volume of a compound of divalent Eu 5% too small.", "r²SCAN puts europium's filled 4f states too high, so the real gap may be much wider than r²SCAN's.", "With spin–orbit coupling a gap in r²SCAN+rVV10 is usually too narrow, so it needn't be nearer the real one than the gap without.", "r²SCAN+rVV10 can choose the wrong magnetic order, or give one to a crystal that really has none."], "caution": "The crystal's structure or ground state is in some doubt; see the notes after the results.", "values": {"sites": {"Pb": {"Vzz_1e21_V_per_m2": 2.2, "asymmetry": 0.0}, "Eu": {"Vzz_1e21_V_per_m2": 0.9, "asymmetry": 0.0, "isotope": "151Eu", "quadrupole_coupling_size_MHz": 19.6, "highest_NQR_line_MHz": 5.88}, "I1": {"Vzz_1e21_V_per_m2": -0.9, "asymmetry": 0.0, "Vzz_axis": "along c", "isotope": "127I", "quadrupole_coupling_size_MHz": 14.9, "highest_NQR_line_MHz": 4.48}, "I2": {"Vzz_1e21_V_per_m2": -1.05, "asymmetry": 0.0, "Vzz_axis": "along c", "isotope": "127I", "quadrupole_coupling_size_MHz": 17.5, "highest_NQR_line_MHz": 5.25}, "I3": {"Vzz_1e21_V_per_m2": -0.7, "asymmetry": 0.0, "Vzz_axis": "along c", "isotope": "127I", "quadrupole_coupling_size_MHz": 11.6, "highest_NQR_line_MHz": 3.49}}}, "structure": {"cell": {"a": 4.614, "c": 63.161}, "sites": [["Pb", "3a", 0, 0, 0], ["Eu", "6c", 0, 0, 0.4444], ["I", "6c", 0, 0, 0.0821], ["I", "6c", 0, 0, 0.1932], ["I", "6c", 0, 0, 0.304]], "relaxed_in": "r²SCAN+rVV10", "starting_structure": "a calculated one, made by putting other elements into a structure from the Materials Project or the Crystallography Open Database and relaxing it with the learned potential PET-OMat"}, "ground_state": {"method": "r²SCAN+rVV10", "program": "dft", "energy_above_hull_meV_per_atom": 7, "magnetic_order": "ferromagnetic", "kind_of_order_is_decided_in_this_method": false}, "notes_on_the_results": {"notes": ["By Löwdin's projections, I1's p orbital along the axis of Vzz holds 1.78 electrons, and the two across it 1.76 each on average; I2's p orbital along the axis of Vzz holds 1.78 electrons, and the two across it 1.76 each on average; I3's p orbital along the axis of Vzz holds 1.77 electrons, and the two across it 1.75 each on average. These counts move charge from anions to cations, so they compare only between sites with like neighbours, and to about 0.03 electron. In our tests an imbalance of under 0.2 electron followed the gradient poorly.", "The remaining notes are on the crystal's structure and ground state.", "The magnetic order is undecided, since the lowest states are too close to rank with confidence."]}, "run_times": {"this_property": ["r²SCAN+rVV10 single point with electric field gradients (9 atoms, 121 k-points, spin-polarised): 34 s on 16 vCPUs (Intel Xeon).", "r²SCAN+rVV10 single point (9 atoms, 121 k-points, spin-polarised): 50 s on 16 vCPUs (Intel Xeon).", "Together these used 22 vCPU-minutes."]}}